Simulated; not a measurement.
{"material": "amorphous Si₂N₂O", "defect": "Zr in place of Si", "method": "These results are calculated by density functional theory, in the hybrid HSE06 unless a key names another functional. The film is modelled by 6 periodic cells, with no surface, which were chosen from 32 for a low energy, a wide gap and few dangling bonds. First the learned potential PET-MAD-S 1.6 quenched 1 from the melt at about 60 K/ps, with springs to keep hot anions from pairing; learned NEP potentials quenched 5 from the melt at about 4 K/ps and a chosen density, with springs against gas molecules, and the learned PET-MAD-S 1.6 annealed those. r²SCAN then aged each by keeping whichever of over 100 local disturbances lowered it, and r²SCAN+rVV10 relaxed it to zero stress. Plain r²SCAN then relaxed its atoms once more. Each site is a random Si atom of a cell. The film only relaxes about the defect, and isn't melted or annealed with it, so an impurity that was there during growth may be bonded otherwise. Our plane-wave PAW DFT code relaxed each charge at fixed volume and spin, first in r²SCAN (500 eV) from distorted starts and from the neighbouring charges' structures, and then in HSE06 (450 eV) from the best of those, at the k-point (¼, ¼, ¼), with Γ too for the band edges. Spin–orbit coupling and zero-point motion are left out. Charged cells have Kumagai and Oba's correction, and vertical levels that of Gake et al., both in our own code, with the film's dielectric constants from perturbation theory in r²SCAN, at Γ in one to three of its cells.", "known_error": "In our tests, mostly on vacancies, H and main-group guests in oxides and nitrides, a site's thermodynamic level in HSE06 moved by 0.05 eV in VASP at the same structures (root mean square), by 0.2 in a cell four times as large, and by 0.2 with 60% more starts, which moved a mean of six sites by 0.1. Most hardly moved, and a few by 1 eV or more. Those starts moved HSE06's vertical levels by 0.4 eV, and formation energies in both HSE06 and r²SCAN by 0.2, apart from two sites in Si₃N₄. Where we compared them, HSE06's gaps of such cells lay from about 1.5 eV under measured ones (SiO₂ and AlN) to about 1 over (Nb₂O₅), so whether a level near an edge is in a real film's gap isn't settled.", "check_against_measurements": "We found no measured level of an identified defect in an amorphous nitride. In HSE06, eleven vertical levels in amorphous oxides were 0.9 eV from measured absorption, photoemission and detrapping energies (root mean square), which misses our bar of 0.6, though an absorption also has the attraction that these leave out. The error in a change was 1.2 eV, against 2.1 for predicting none. HSE06's thermodynamic levels in two silicate glasses failed against redox potentials in melts: under 80% of pairs were in order, and changes were worse than predicting none. A melt compensates each charge and these cells don't, and the errors follow the defect's charge, by about 1 eV for each unit.", "definitions": "A level is the Fermi level at which two relaxed charges are equal in energy, whatever barrier lies between them. A vertical level keeps the atoms of its first charge, and has no attraction between electron and hole. Each method's edges are its own highest filled and lowest empty levels of the same cell with nothing added. They can be tail states, and they and the film's own traps can lie on the miscoordinated atoms that a fast quench leaves. U is the level at which a charge gains an electron less that at which it loses one. It is given only at sites where every carrier is on or beside the defect, and the spin on the Zr changes in both steps with no bond between anions made or broken, so its mean needn't be the difference of the mean levels. A carrier counts as spread if under about half of it lies in a sphere of 15 atoms' volume. So small a cell can't hold a shallow, hydrogen-like state. A state with no unpaired electron is spin-restricted. Each method has its own state of each charge, which is the lowest that it found, except that one with a spread carrier has to be 0.7 eV lower to count, and one with a carrier trapped elsewhere 0.5 eV. Charges that weren't tried can be lower, as the film itself can trap further carriers. A bond is any contact within 0.45 Å of the covalent radii's sum that no third atom bridges at over 80°. Formation energies have the Fermi level at the method's own valence edge, and exchange atoms with ω-Zr and Si. They leave out what the glass itself gained, where undoing the defect shows a gain. If the Zr held all the change, its formal valence would be the charge plus 4. An atom's spin or share is that in its Voronoi cell.", "charges_tried": ["+1", "0", "−1"], "site": "5 of 6", "place_angstrom": [3.54, 8.89, 10.19], "bonds_of_the_Si_that_was_there_in_r2scan": "O at 1.60, N at 1.70, N at 1.71, N at 1.74 Å", "the_host_cells_atoms_by_number_of_bonds_in_r2scan": {"N": {"2": 1, "3": 41, "4": 2}, "O": {"2": 22}, "Si": {"4": 43, "5": 1}}, "structure_before_relaxing_made_from_the_r2scan_host": {"lattice_angstrom": [[11.337, 0.254, -0.166], [0.25, 10.984, -0.148], [-0.163, -0.148, 10.613]], "positions_angstrom": {"N1": [8.77, 9.13, 2.86], "N2": [8.17, 6.69, 4.06], "N3": [2.21, 6.44, 2.21], "N4": [10.74, 3.15, 1.56], "N5": [10.92, 9.67, 0.27], "N6": [0.51, 2.91, 10.1], "N7": [9.17, 7.46, 9.51], "N8": [11.46, 5.09, 3.51], "N9": [9.17, 4.62, 10.14], "N10": [5.64, 9.97, 2.73], "N11": [2.77, 4.83, 10.33], "N12": [8.68, 7.69, 6.68], "N13": [3.48, 1.18, 2.65], "N14": [6.34, 8.63, 5.38], "N15": [10.79, 10.63, 2.88], "N16": [7.32, 0.22, 6.13], "N17": [9.13, 4.55, 5.44], "N18": [8.39, 0.29, 0.86], "N19": [7.36, 4.24, 8.06], "N20": [2.13, 9.41, 2.17], "N21": [6.39, 2.25, 1.66], "N22": [6.63, 4.73, 0.22], "N23": [3.69, 10.61, 0.24], "N24": [2.83, 3.4, 8.26], "N25": [6.66, 5.74, 5.85], "N26": [4.66, 9.15, 8.93], "N27": [-0.02, 8.02, 7.86], "N28": [7.24, 9.33, 8.19], "N29": [7.6, 2.59, 5.81], "N30": [10.2, 1.32, 5.37], "N31": [10.31, 1.21, 9.96], "N32": [4.44, 4.2, 2.03], "N33": [9.78, 2.94, 7.61], "N34": [3.45, 2.3, 0.21], "N35": [5.73, 0.41, 10.11], "N36": [-0.3, 5.66, 1.09], "N37": [4.19, 8.08, 0.94], "N38": [4.15, 10.43, 4.59], "N39": [1.0, 0.55, 1.45], "N40": [5.65, 1.64, 4.31], "N41": [7.08, 4.03, 3.27], "N42": [8.21, 1.09, 3.54], "N43": [3.41, 0.74, 8.56], "N44": [2.04, 3.66, 2.07], "O45": [8.64, 6.83, 1.38], "O46": [0.62, 1.98, 3.82], "O47": [2.84, 9.79, 6.75], "O48": [6.75, 6.8, 8.35], "O49": [4.02, 7.91, 3.65], "O50": [6.67, 9.06, 0.22], "O51": [5.06, 2.29, 6.97], "O52": [0.52, 1.46, 7.72], "O53": [2.27, 8.54, 9.3], "O54": [2.73, 1.44, 6.12], "O55": [5.36, 10.58, 6.89], "O56": [0.43, 7.13, 10.02], "O57": [11.25, 7.84, 2.88], "O58": [0.29, 3.57, 5.98], "O59": [11.05, 6.5, 5.73], "O60": [10.46, 8.98, 5.14], "O61": [1.41, 10.69, 4.75], "O62": [4.72, 5.31, 7.98], "O63": [9.66, 9.9, 8.8], "O64": [2.25, 6.2, 8.05], "O65": [7.69, 2.3, 9.94], "O66": [6.42, 7.59, 2.35], "Si67": [3.5, 2.73, 1.89], "Si68": [10.39, 7.86, 6.36], "Si69": [8.01, 7.57, 2.63], "Si70": [0.58, 3.35, 2.93], "Si71": [7.11, 1.43, 0.35], "Si72": [10.76, 5.04, 5.11], "Si73": [2.3, 3.22, 9.9], "Si74": [8.93, 10.81, 2.35], "Si75": [6.29, 5.47, 7.53], "Si76": [9.74, 10.73, 10.17], "Si77": [7.59, 3.95, 9.79], "Si78": [2.58, -0.01, 1.77], "Si79": [4.69, 0.44, 3.59], "Si80": [3.08, 7.94, 2.29], "Si81": [6.16, 4.05, 1.64], "Si82": [10.33, 8.99, 3.55], "Si83": [6.17, 1.63, 5.98], "Si84": [8.44, 3.68, 6.85], "Si85": [0.15, 1.75, 0.7], "Si86": [1.32, 7.36, 8.69], "Si87": [10.75, 4.36, 0.34], "Si88": [8.49, 1.17, 5.27], "Si89": [0.49, 6.15, 2.53], "Si90": [9.52, 6.41, 0.11], "Si91": [6.78, 9.85, 6.6], "Si92": [10.94, 2.48, 6.42], "Si93": [6.19, 9.74, 9.46], "Si94": [2.82, 10.85, 5.51], "Si95": [10.83, 2.22, 8.73], "Si96": [7.42, 7.27, 5.51], "Si97": [6.92, 2.29, 3.3], "Si98": [4.01, 0.77, 10.15], "Si99": [7.69, 5.04, 4.53], "Si100": [-0.05, 0.58, 4.32], "Si101": [3.5, 2.04, 7.45], "Si102": [8.02, 7.8, 8.29], "Si103": [5.09, 9.05, 4.19], "Si104": [0.59, 9.96, 1.65], "Si105": [10.56, 8.5, 9.36], "Si106": [3.0, 5.06, 1.48], "Si107": [4.04, 10.19, 7.76], "Si108": [3.27, 5.05, 8.63], "Si109": [5.71, 8.76, 1.49], "Zr110": [3.54, 8.89, 10.19]}}, "gap_in_hse06_ev": 4.71, "gap_in_r2scan_ev": 3.81, "levels": [{"charges": "+1/0", "above_valence_edge_in_hse06_ev": 0.44, "below_conduction_edge_in_hse06_ev": 4.28, "above_valence_edge_in_r2scan_ev": -0.11, "notes_on_hse06": ["Here a carrier lies mainly on the film's atoms beyond the defect's first neighbours at charge +1, in a trap that the film has anyway or that the defect made."]}, {"charges": "0/−1", "above_valence_edge_in_hse06_ev": 3.66, "below_conduction_edge_in_hse06_ev": 1.05, "above_valence_edge_in_r2scan_ev": 3.02}], "vertical_levels": [{"from_charge": "0", "to_charge": "−1", "above_valence_edge_in_hse06_ev": 4.6, "below_conduction_edge_in_hse06_ev": 0.11}, {"from_charge": "−1", "to_charge": "0", "above_valence_edge_in_hse06_ev": 2.81, "below_conduction_edge_in_hse06_ev": 1.91}], "states_in_hse06": [{"charge": "+1", "unpaired_electrons": 1, "carriers": "some trapped elsewhere in the film", "lowest_of_the_charges_tried_at_fermi_levels": "below 0.44 eV", "formation_energy_in_r2scan_ev": 0.16, "correction_included_in_hse06_ev": 0.46, "bonds_of_the_added_Zr": "N at 2.01, N at 2.07, N at 2.08, O at 2.15, O at 2.25, N at 2.88 Å", "atoms_with_most_spin": [{"atom": "N22", "spin": 0.84, "from_the_added_atom_angstrom": 5.3, "bonds": "Si at 1.74, Si at 1.75 Å"}], "other_minima": [{"uncorrected_energy_over_this_in_hse06_ev": 0.05, "unpaired_electrons": 1}, {"uncorrected_energy_over_this_in_hse06_ev": 0.62, "unpaired_electrons": 1, "carriers": "on or beside the defect"}], "unpaired_electrons_tried_in_either_method": [1], "starts": {"HSE06": 3, "r²SCAN": 8}, "largest_force_ev_per_angstrom": 0.015, "relaxed_positions_of_atoms_that_moved_over_0.15_angstrom": {"N7": [9.35, 7.49, 9.5], "N22": [6.75, 4.77, 0.32], "N23": [3.57, 10.57, 0.16], "N27": [-0.03, 7.88, 7.81], "N36": [-0.2, 5.74, 0.97], "N37": [4.21, 7.89, 1.18], "O49": [3.94, 7.91, 3.87], "O53": [2.93, 7.08, 8.53], "O56": [0.99, 7.71, 9.89], "O64": [1.45, 5.41, 8.01], "Si80": [3.08, 7.88, 2.47], "Si86": [1.27, 6.97, 8.38], "Si105": [10.71, 8.63, 9.29], "Si108": [3.11, 5.21, 8.55], "Zr110": [3.09, 8.46, 10.18]}}, {"charge": "0", "unpaired_electrons": 0, "lowest_of_the_charges_tried_at_fermi_levels": "above 0.44 eV and below 3.66 eV", "formation_energy_in_r2scan_ev": 0.05, "bonds_of_the_added_Zr": "O at 2.03, N at 2.05, N at 2.06, N at 2.09, O at 2.31, N at 2.83 Å", "unpaired_electrons_tried_in_either_method": [0], "starts": {"HSE06": 1, "r²SCAN": 9}, "largest_force_ev_per_angstrom": 0.007, "relaxed_positions_of_atoms_that_moved_over_0.15_angstrom": {"N27": [-0.11, 7.87, 7.81], "N36": [-0.21, 5.73, 0.96], "N37": [4.22, 7.89, 1.13], "O49": [3.94, 7.92, 3.83], "O53": [2.76, 7.88, 8.27], "O56": [0.93, 7.65, 9.9], "O64": [1.78, 5.66, 7.95], "Si86": [1.34, 7.18, 8.3], "Si105": [10.68, 8.58, 9.31], "Zr110": [3.04, 8.57, 10.15]}}, {"charge": "−1", "unpaired_electrons": 1, "carriers": "on or beside the defect", "lowest_of_the_charges_tried_at_fermi_levels": "above 3.66 eV", "formation_energy_in_r2scan_ev": 3.07, "correction_included_in_hse06_ev": 0.06, "bonds_of_the_added_Zr": "N at 2.10, N at 2.14, N at 2.14, O at 2.19, O at 2.37, N at 2.87 Å", "atoms_with_most_spin": [{"atom": "Zr110", "spin": 0.68}], "unpaired_electrons_tried_in_either_method": [1], "starts": {"HSE06": 1, "r²SCAN": 11}, "largest_force_ev_per_angstrom": 0.014, "relaxed_positions_of_atoms_that_moved_over_0.15_angstrom": {"N27": [-0.04, 7.87, 7.79], "N36": [-0.21, 5.72, 0.97], "N37": [4.18, 7.87, 1.22], "O49": [3.91, 7.92, 3.91], "O53": [2.87, 7.06, 8.54], "O56": [0.86, 7.52, 9.92], "O64": [1.43, 5.36, 8.0], "Si80": [3.07, 7.89, 2.49], "Si86": [1.22, 6.9, 8.4], "Si93": [6.06, 9.68, 9.49], "Si105": [10.7, 8.58, 9.3], "Si108": [3.11, 5.23, 8.56], "Zr110": [3.01, 8.5, 10.17]}}]}